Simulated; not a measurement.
{"formula": "BaCoAl6", "space_group": "P4/mmm", "property": "relaxed structure and formation energy", "method": {"name": "r²SCAN", "program": "dft", "known_error": "On alloys and other crystals with few anions or none in our tests, it missed measured formation enthalpies by 0.05 eV per atom and volumes by 1.5% on average. Its competing phases and elements may have used any of our builds. Put on one zero, their energies agreed within 0.13 meV per atom in nine of ten, but about one magnetic run in fifty ended in another state."}, "notes": ["A learned potential took the relaxation's first steps, and DFT finished it. No distortion of lower symmetry was looked for, except any that an order of spins or orbitals brings, so the crystal may be unstable against one.", "The hull is built from a list of measured and predicted phases of these elements, in the same method. Most of those were relaxed by a learned potential and then loosely by DFT, which in a few left the potential's cell as it was.", "In our tests the cohesive energies of 22 transition metals missed by 0.4 eV per atom on average, and a compound carries its elements' errors in proportion.", "The states at the Fermi level are averaged over about 0.1 eV.", "A label such as Al1 counts that element's sites, in the structure's order.", "The formation energy is relative to bcc Ba, ferromagnetic fcc Co (lower in r²SCAN than its usual form) and fcc Al.", "Our list of phases has no other structure of this formula, so none was compared.", "r²SCAN puts the magnetic metals Cr, Fe and Co too low in energy beside many of their compounds, so one that has been made can seem unstable, most of all where that element is among its competing phases. In our tests, the formation energies of CoSb, Co₂P, Zr₂Co, HfCo₂, FeGe, FeSi and Cr₃Si lay about 0.1 to 0.2 eV per atom above measured ones, but those of Pt's alloys with Cr or Fe (CrPt₃, FePt, FePt₃ and Fe₃Pt) lay about as far below."], "values": {"formation_energy_eV_per_atom": -0.209, "energy_above_hull_meV_per_atom": 175, "cohesive_energy_eV_per_atom": 3.75, "band_gap_eV": 0.0, "states_at_fermi_level_per_eV_per_atom": 0.44, "unenhanced_sommerfeld_coefficient_mJ_per_K2_per_mol_of_atoms": 1.04, "density_g_per_cm3": 3.77, "volume_Å3_per_atom": 19.7, "magnetic_order": "none", "dimensions_of_bonding": 3, "is_polar": false, "nearest_neighbours_Å": {"Co–Al": 2.51, "Al–Al": 2.6, "Ba–Al": 3.31}, "neighbours": {"Ba": "16 Al (8 at 3.31 and 8 at 3.68 Å)", "Co": "8 Al at 2.51 Å [cube]", "Al1": "5 Al (1 at 2.68 and 4 at 2.70 Å) and 4 Ba at 3.31 Å", "Al2": "2 Co at 2.51 Å, 7 Al (1 at 2.60, 2 at 2.70 and 4 at 3.03 Å) and 2 Ba at 3.68 Å"}, "lowest_mixture_of_other_formulas": [{"formula": "BaCo2Al9", "space_group": "P6/mmm", "share_of_atoms": 0.75, "formation_energy_eV_per_atom": -0.416, "structure_is_by_analogy": true}, {"formula": "BaAl4", "space_group": "I4/mmm", "share_of_atoms": 0.163, "formation_energy_eV_per_atom": -0.28, "structure_is_from": "the Materials Project"}, {"formula": "Ba21Al40", "space_group": "P31m", "share_of_atoms": 0.087, "formation_energy_eV_per_atom": -0.298, "structure_is_from": "the Materials Project"}], "energy_above_that_mixture_meV_per_atom": 175}, "structure": {"cell": {"a": 4.287, "c": 8.575}, "sites": [["Ba", "1a", 0, 0, 0], ["Co", "1b", 0, 0, 0.5], ["Al", "2h", 0.5, 0.5, 0.1563], ["Al", "4i", 0, 0.5, 0.3484]], "relaxed_in": "r²SCAN", "before_relaxation": {"source": "a guess, made by putting other elements into a known structure and scaling its cell", "space_group": "P4/mmm", "cell": {"a": 4.384, "c": 8.214}, "sites": [["Ba", "1a", 0, 0, 0], ["Co", "1b", 0, 0, 0.5], ["Al", "2h", 0.5, 0.5, 0.1535], ["Al", "4i", 0, 0.5, 0.3367]]}}, "notes_on_the_results": {"notes": ["No lower state came from starting with parallel or opposed spins."]}, "run_times": {"relaxation_and_ground_state": ["The learned potential PET-OMat, first guess at the structure, which DFT may not use (8 atoms): 5 s on 4 vCPUs (AMD EPYC).", "r²SCAN single point, 11 runs: from 5 s (8 atoms, 192 k-points, light settings) to 18 s (16 atoms, 98 k-points, spin-polarised, light settings) on 4 vCPUs (AMD EPYC), summing to 1.7 min.", "r²SCAN single point (16 atoms, 128 k-points, spin-polarised, light settings): 9 s on 16 vCPUs (AMD EPYC).", "r²SCAN relaxation (8 atoms, 216 k-points, 5 steps): 12 s on 4 vCPUs (AMD EPYC).", "r²SCAN single point with band energies (8 atoms, 294 k-points, bands at 148 k-points): 13 s on 4 vCPUs (AMD EPYC).", "Together these used 11 vCPU-minutes."]}}